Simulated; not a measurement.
{"formula": "Cs2Hg2ThI6", "space_group": "C2/m", "property": "orbital make-up of the electronic states", "method": {"name": "r²SCAN+rVV10, with Löwdin's projections of the states", "program": "our DFT code", "known_error": "In our tests on 61 crystals, our DFT code and VASP agreed within 0.05 eV on a centre and 1 point on a share nine times in ten, but another choice of orbitals often changes a share by 10 to 60% of itself, and typically moves a centre by 0.1 eV, or by 0.3 for an early metal's d and 0.7 for a metal's p."}, "notes": ["Our DFT code projects the states on free atoms' orbitals, made orthogonal by Löwdin's method, and our own script averages over energy, so counts and shares are approximate.", "A shell's centre is the mean energy of the middle 80% of its filled states, over all its element's atoms, and its marks are the means around their 10% and 90% points. Its count includes its share of the bonds, so a formally empty shell has one too.", "Energies are from the valence-band top, and states are counted down to −12 eV, or −17 for Cs 5p, Hg 5d, Th 6d and I 5p. A shell may have gaps between its marks, so its centre is a mean and needn't be a level. Weight in a distant band can pull a mark far out, and the centre too.", "The shares of the highest filled and the lowest empty state are means over any states that are degenerate with them. Those within 0.3 eV can differ, since a flatter band nearby can outweigh that state.", "In reality the 5f states of Th are much changed by spin–orbit coupling and by correlation, which are left out, so their figures are only a rough guide.", "The empty d shell of Cs isn't projected on, so the other atoms' shares take in part of that weight.", "The d shell of Th is wide enough to take in part of the neighbours' states, so its weight in the filled states can be too high.", "The f shell of Th is empty in the free atom, so its count is mixed in from other states, and its weight in the filled states depends much on the projection.", "r²SCAN puts the empty f levels of Th too low, so their share of the lowest empty states can be too high.", "The remaining notes are on the crystal's structure and ground state.", "The gap of a halide in r²SCAN+rVV10 is typically 25 to 35% too narrow, by our tests."], "caution": "Some of these results are doubtful; see the notes after them.", "values": {"filled_shells": {"Cs 5p": {"electrons_per_atom": 6.0, "centre_eV": -8.15, "lower_mark_eV": -8.2, "upper_mark_eV": -8.1}, "Hg 5d": {"electrons_per_atom": 10.0, "centre_eV": -4.87, "lower_mark_eV": -4.9, "upper_mark_eV": -4.8}, "Th 6d": {"electrons_per_atom": 2.3, "centre_eV": null, "lower_mark_eV": null, "upper_mark_eV": -1.5}, "Th 5f": {"electrons_per_atom": 0.6, "centre_eV": -1.44, "lower_mark_eV": -3.3, "upper_mark_eV": -0.5}, "I 5p": {"electrons_per_atom": 5.4, "centre_eV": -1.85, "lower_mark_eV": -3.0, "upper_mark_eV": -0.9}}, "shares_within_0.3_eV_of_the_valence_band_top_percent": {"I 5p": 47, "Th 5f": 3, "Th 6d": 2, "the rest": 49}, "shares_within_0.3_eV_of_the_conduction_band_bottom_percent": {"Th 5f": 83, "Th 6d": 7, "I 5p": 2, "the rest": 8}, "shares_of_the_highest_filled_state_percent": {"I 5p": 48, "Th 5f": 6, "the rest": 45}, "shares_of_the_lowest_empty_state_percent": {"Th 6d": 57, "I 5p": 3, "the rest": 41}}, "structure": {"cell": {"a": 9.225, "b": 17.224, "c": 7.498, "beta": 120.71}, "sites": [["Cs", "4g", 0, 0.3216, 0], ["Hg", "4h", 0, 0.192, 0.5], ["Th", "2a", 0, 0, 0], ["I", "4i", 0.2046, 0, 0.7794], ["I", "8j", 0.2453, 0.1271, 0.2791]], "relaxed_in": "r²SCAN+rVV10", "starting_structure": "a calculated one from the Alexandria database"}, "ground_state": {"method": "r²SCAN+rVV10", "program": "our DFT code", "energy_above_hull_meV_per_atom": 114, "magnetic_order": "none"}, "notes_on_the_results": {"notes": ["Part of Th 6d lies far down, among the s bands, which pull its lower mark down to −11.2 eV, and can pull its centre too, which comes out at −3.30 eV, so neither is given as a value.", "The highest energy at which Cs 5p holds most of the states is −8.07 eV, and the next band begins 3.10 eV above that.", "The rest of the states lies in shells that aren't named, such as most elements' outer s, or in no orbital, as between the atoms. At the valence-band top and lowest empty state it is so large that the named shells are a poor description. Most metals' empty p shells aren't projected on, so their neighbours' counts and shares take in part of that weight.", "These states are calculated without spin–orbit coupling, which would split Cs 5p, Hg 5d, I 5p, Th 5f and Th 6d.", "The remaining notes are on the crystal's structure and ground state.", "The crystal's relaxation moved far from the starting structure.", "The crystal's strongest bonds, judged by their lengths, formed layers before its relaxation, and now form a three-dimensional network."]}, "run_times": {"this_property": ["Our DFT code, r²SCAN+rVV10 single point with density of states (11 atoms, 4×4×4 k-mesh, 9×9×9 k-mesh for the density of states): 1.8 min on 16 vCPUs (Intel Xeon)."]}}